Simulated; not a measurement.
{"formula": "In5Sn", "space_group": "C2/m", "property": "Bader charges", "method": {"name": "r²SCAN, with Bader's analysis of the density", "program": "our DFT code", "known_error": "In our tests on over 100 crystals, our DFT code's and VASP's mean charges of an element differed by 0.01 e in the median, and by about 0.3 e at most, in perchlorates, where our DFT code's match a calculation with all the electrons."}, "notes": ["Sites are numbered by element in the order of the structure's list, and are given only where an element's atoms differ by 0.05 e or more.", "A Bader charge is not an oxidation state: in a salt it's usually smaller, and in an alloy it also counts how the atoms share the space.", "Our own script averages the atoms' charges, and gives any maximum of the density on a bond between two like atoms of a non-metal or metalloid to those atoms.", "Electrons between the atoms, as in an electride, count as an atom's unless the density has a maximum there.", "The values leave out spin–orbit coupling.", "The remaining notes are on the crystal's structure and ground state.", "r²SCAN puts grey tin, the reference for Sn, about 0.1 eV per atom too far below white tin, the metal (against the real difference in Mehl et al., arXiv:2010.07168). So a metal's formation energy can be about 0.1 eV too high for each Sn atom, as our fit to measured intermetallics also finds, with a wide scatter. That changes its energy above the hull only where elemental Sn is a competing phase."], "caution": "The crystal's structure or ground state is in some doubt; see the notes after the results.", "structure": {"cell": {"a": 9.496, "b": 5.611, "c": 6.13, "beta": 97.95}, "sites": [["In", "2a", 0, 0, 0], ["In", "4i", 0.333, 0, 1.0014], ["In", "4i", 0.3344, 0, 0.5021], ["Sn", "2c", 0, 0, 0.5]], "relaxed_in": "r²SCAN", "starting_structure": "a calculated one from the Alexandria database"}, "values": {"mean_charges_e": {"In": 0.03, "Sn": -0.16}, "charges_of_unlike_sites_e": {"In1": 0.06, "In2": -0.01, "In3": 0.06}, "mean_basin_volumes_Å3": {"In": 26.5, "Sn": 29.3}}, "ground_state": {"method": "r²SCAN", "program": "our DFT code", "energy_above_hull_meV_per_atom": 39, "magnetic_order": "none"}, "notes_on_the_results": {"notes": ["The remaining notes are on the crystal's structure and ground state.", "The crystal's relaxation moved far from the starting structure."]}, "run_times": {"this_property": ["Our DFT code, r²SCAN single point with Bader charges (6 atoms, 567 k-points): 39 s on 4 vCPUs (Intel Xeon)."]}}